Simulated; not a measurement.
{"formula": "MgZn3S4", "space_group": "Pm", "property": "lattice thermal conductivity", "of": {"temperature_K": 600}, "method": {"name": "the phonons' Boltzmann equation with three-phonon, four-phonon and isotope scattering, and wave-like tunnelling between branches, on forces from r²SCAN", "program": "The DFT code, phono3py 4.13 and FourPhonon 1.3, with our own scripts for the force constants", "known_error": "In our test of r²SCAN near 300 K on 44 crystals that are bonded in three dimensions, it lay typically 13% above single crystals' measured values and 50% above polycrystals', and one in ten was off by a factor of 2."}, "notes": ["Mg and Zn are ordered here on sites with like surroundings, over which a real sample may mix them at random. The conductivity is the ordered model's. Scattering by disorder is left out, so the disordered alloy's may be several times lower, above all where it mixes unlike masses.", "The conductivity is a mean over directions, for the perfect lattice as it is at 0 K, whether or not that survives to this temperature.", "The force constants were fitted to the forces in 178 randomly displaced supercells, with Born charges found by perturbation theory with r²SCAN.", "The strongest bonds set the cubic forces' share, which says little of a loosely held atom.", "The carriers' medians are weighted by the heat that each mode carries, and that of the free path needn't be the product of the other two. These medians follow whichever modes still carry the heat, so more scattering can raise them.", "Branches are counted from the lowest at each wavevector.", "The phonons' mesh has 1,377 wavevectors, and a listed mode's share of the heat is that of all its equivalent wavevectors together. The modes nearest Γ also stand for the longer waves that the mesh misses, so their shares, and those of the lowest frequencies, depend on the mesh. The four-phonon rates are sampled at random, so the lifetime and share of a mode that is scattered mostly that way can be far off.", "Tunnelling between branches is in the conductivity, and is left out of the shares of the heat and of the medians.", "The grains' walls are taken to scatter every phonon. The values by axis within one grain have the bulk crystal's tunnelling.", "An element's sites are numbered in the order in which the structure lists them.", "Wavevectors q are in the reciprocal axes of the conventional cell.", "The remaining notes are on the crystal's structure and ground state.", "The gap in r²SCAN is typically 20 to 30% too narrow, by our tests."], "values": {"conductivity_W_per_m_K": 7.1, "conductivity_by_axis_W_per_m_K": {"a": 7.2, "b": 7.8, "c": 6.2}, "isotopically_pure_conductivity_W_per_m_K": 7.2, "conductivity_in_100_nm_grains_W_per_m_K": 3.7, "conductivity_by_axis_within_one_100_nm_grain_W_per_m_K": {"a": 3.5, "b": 4.3, "c": 3.3}, "frequency_below_which_heat_is_carried_in_100_nm_grains_cm-1": {"50%": 61, "90%": 127}, "percent_of_heat_by_the_lowest_three_branches_in_100_nm_grains": 73, "lattice_thermal_diffusivity_mm2_per_s": 3.6, "isochoric_heat_capacity_MJ_per_m3_K": 1.98, "heat_carriers": {"median_free_path_nm": 100, "median_speed_km_per_s": 2.6, "median_lifetime_ps": 35, "percent_of_heat_capacity_that_carries_half_the_heat": 0.65}, "frequency_below_which_heat_is_carried_cm-1": {"50%": 45, "90%": 98}, "percent_of_heat_by_frequency_cm-1": {"0 to 20": 9, "20 to 40": 29, "40 to 60": 31, "60 to 80": 15, "80 to 100": 6, "100 to 120": 3, "120 to 140": 3, "over 140": 3}, "percent_of_heat_by_branch": {"1": 32, "2": 31, "3": 22, "4": 3, "5": 1, "6": 2, "7 to 24": 9}, "modes_that_carry_the_most_heat": [{"branch": 3, "at": "q = (0, 1/17, 0)", "equivalent_wavevectors": 2, "frequency_cm-1": 28, "speed_km_per_s": 5.4, "lifetime_ps": 92, "percent_of_heat": 2.4}, {"branch": 3, "at": "q = (1/9, 1/17, 0)", "equivalent_wavevectors": 4, "frequency_cm-1": 41, "speed_km_per_s": 5.2, "lifetime_ps": 46, "percent_of_heat": 2.2}, {"branch": 1, "at": "q = (1/9, 0, 0)", "equivalent_wavevectors": 2, "frequency_cm-1": 15, "speed_km_per_s": 2.6, "lifetime_ps": 290, "percent_of_heat": 2.1}, {"branch": 3, "at": "q = (0, 1/17, 1/9)", "equivalent_wavevectors": 4, "frequency_cm-1": 41, "speed_km_per_s": 5.3, "lifetime_ps": 44, "percent_of_heat": 2.0}, {"branch": 3, "at": "q = (1/9, 0, 0)", "equivalent_wavevectors": 2, "frequency_cm-1": 36, "speed_km_per_s": 6.0, "lifetime_ps": 50, "percent_of_heat": 2.0}, {"branch": 2, "at": "q = (0, 1/17, 0)", "equivalent_wavevectors": 2, "frequency_cm-1": 14, "speed_km_per_s": 2.8, "lifetime_ps": 260, "percent_of_heat": 1.8}, {"branch": 2, "at": "q = (1/9, 0, 0)", "equivalent_wavevectors": 2, "frequency_cm-1": 16, "speed_km_per_s": 2.6, "lifetime_ps": 230, "percent_of_heat": 1.7}, {"branch": 3, "at": "q = (0, 0, 1/9)", "equivalent_wavevectors": 2, "frequency_cm-1": 30, "speed_km_per_s": 5.4, "lifetime_ps": 58, "percent_of_heat": 1.7}], "heat_capacity_weighted_anharmonic_linewidth_percent_of_frequency": 3.5, "cubic_forces_at_classical_thermal_displacements_percent_of_harmonic": 29, "four_phonon_percent_of_heat_carrying_phonons_scattering": 20, "tunnelling_percent_of_conductivity": 3}, "structure": {"cell": {"a": 6.308, "b": 3.856, "c": 6.694, "beta": 90.03}, "sites": [["Mg", "1a", 0, 0, 0], ["Zn", "1a", 0.4992, 0, 0.6632], ["Zn", "1b", 0.4993, 0.5, 0.17], ["Zn", "1b", 1, 0.5, 0.5004], ["S", "1a", 0.1276, 0, 0.6577], ["S", "1a", 0.6125, 0, 0.9988], ["S", "1b", 0.1301, 0.5, 0.1768], ["S", "1b", 0.6271, 0.5, 0.5006]], "relaxed_in": "r²SCAN", "starting_structure": "a calculated one from the Alexandria database"}, "ground_state": {"method": "r²SCAN", "program": "dft", "energy_above_hull_meV_per_atom": 19, "magnetic_order": "none"}, "notes_on_the_results": {"notes": ["The conductivity would be 25% higher without four-phonon scattering, and 1% lower in the relaxation-time approximation.", "Our own correction for the longest sound waves, which phono3py's mesh samples poorly, gives 13% of the conductivity.", "Tunnelling isn't calculated again for the mean values without four-phonon scattering, with one isotope of each element and in grains, but is held at 0.20 W/(m K).", "By the fitted force constants, the lowest optical mode at Γ is 69 cm⁻¹, moving the atoms mostly along b, with 75% of its kinetic energy on Zn (38% on Zn2 and 36% on Zn3) and 25% on S (12% on S2 and 12% on S1); and the lowest mode of the waves that double the cell, at q = (0, 0, 1/2), is 51 cm⁻¹, moving the atoms mostly along b, with 68% of its kinetic energy on Zn (36% on Zn3 and 17% on Zn1) and 30% on S (14% on S1).", "A separate calculation of its harmonic spectrum, by frozen waves, found no imaginary mode at its own wavevectors."]}, "run_times": {"this_property": ["Drawing of randomly displaced supercells: 2 s on 4 vCPUs (Intel Xeon).", "r²SCAN single point, 100 runs: from 18 s (24 atoms, 18 k-points) to 74 s (32 atoms, 12 k-points) on 4 vCPUs (AMD EPYC), summing to 53 min.", "r²SCAN single point, 82 runs: from 8 s (40 atoms, 9 k-points) to 20 s (40 atoms, 3×3×3 k-mesh) on 16 vCPUs (AMD EPYC), summing to 16 min.", "r²SCAN DFPT permittivity and Born charges with their ground state (8 atoms, 90 k-points, further k-points of its own for the field's response): 40 s on 16 vCPUs (Intel Xeon).", "phono3py and FourPhonon, phonon Boltzmann transport with three-phonon scattering and randomly sampled four-phonon processes, after a fit of force constants to given forces (8 atoms, 1,377 three-phonon q-points): 7.4 min on 16 vCPUs (AMD EPYC).", "Together these used 9.9 vCPU-hours."]}}